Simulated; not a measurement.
{"formula": "SrNiPtAl5", "space_group": "Imm2", "property": "plasma frequency and Fermi velocity", "method": {"name": "r²SCAN", "program": "The DFT code and BoltzTraP2 26.3.1", "known_error": "In our tests on 28 metals, its plasma frequencies missed the measured ones by 13% in the median and were mostly too high, most of all in the magnets Fe and FeSn, at 1.7 and 2.6 times the measured."}, "notes": ["BoltzTraP2 interpolated the bands from 645 irreducible k-points. The sums over the Fermi surface are at 300 K, without spin–orbit coupling. The plasma frequency is Drude's, unscreened. All electrons are taken to have one mean free path λ, which isn't calculated. Correlations that make electrons heavier are left out."], "structure": {"cell": {"a": 4.054, "b": 7.216, "c": 9.961}, "sites": [["Sr", "2a", 0, 0, 0], ["Ni", "2b", 0, 0.5, 0.2359], ["Pt", "2b", 0, 0.5, 0.7677], ["Al", "2b", 0, 0.5, 0.0092], ["Al", "4d", 0, 0.1824, 0.6631], ["Al", "4d", 0, 0.1965, 0.3401]], "relaxed_in": "r²SCAN", "starting_structure": "a calculated one from the Open Quantum Materials Database"}, "values": {"plasma_frequency_eV": 4.63, "rms_fermi_velocity_1e5_m_per_s": 7.09, "resistivity_times_mean_free_path_1e-16_ohm_m2": 18.0, "lowest_plasma_frequency_eV": 4.05, "highest_plasma_frequency_eV": 5.43, "resistivity_times_mean_free_path_along_best_axis_1e-16_ohm_m2": 13.5, "resistivity_times_mean_free_path_along_worst_axis_1e-16_ohm_m2": 21.9}, "ground_state": {"method": "r²SCAN", "program": "dft", "energy_above_hull_meV_per_atom": 26, "magnetic_order": "none"}, "notes_on_the_results": {"notes": ["The plasma frequency is 5.43 eV along a, 4.28 along c and 4.05 along b, with a root mean square of 4.63. On their own k-mesh, these sums have 0.30 states per eV and atom at the Fermi level.", "The resistivity times λ is 13.5 × 10⁻¹⁶ Ω m² along a, 21.1 along c and 21.9 along b, with a harmonic mean of 18.0."]}, "run_times": {"this_property": ["r²SCAN single point with band energies (8 atoms, 288 k-points, bands at 98 k-points): 23 s on 4 vCPUs (AMD EPYC).", "r²SCAN single point with band energies, 4 runs (8 atoms, 288 k-points): from 10 s (bands at 244 k-points) to 20 s (bands at 320 k-points) on 16 vCPUs (AMD EPYC), summing to 58 s.", "BoltzTraP2, band interpolation and Boltzmann transport, 3 runs (8 atoms, 5 bands): from 7 s (98 irreducible k-points) to 10 s (645 irreducible k-points) on 4 vCPUs (AMD EPYC), summing to 25 s.", "Together these used 19 vCPU-minutes."]}}